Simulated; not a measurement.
{"formula": "YbTe", "space_group": "Fm-3m", "property": "the optical frequencies, with the atoms that move in each", "method": {"name": "lattice dynamics at Γ, starting from the crystal as relaxed in vdW-DF-cx", "program": "VASP 6.6.1", "run_in": "vdW-DF-cx", "as_run": ["VASP calculated the vibrations at Γ from displacements in vdW-DF-cx, for the relaxed crystal."], "in_general": "The harmonic frequencies at the zone centre of the primitive cell are calculated in the ground state's own method and magnetic order, for a metal or an insulator. They leave out the longitudinal shift, anharmonicity and the rest of the zone, so they can't show that a crystal is stable. Against 15 or more crystals' measurements, r²SCAN's and HSE06's highest frequency was typically 2 or 3% off, more if soft. Our DFT code gives the force constants, or VASP the forces on displaced atoms, from which our own scripts take them. The scripts impose the crystal's symmetry and the acoustic sum rule, and find the modes."}, "notes": ["VASP calculated the vibrations at Γ from displacements in vdW-DF-cx, for the relaxed crystal."], "values": {"lowest_optical_vibration_at_Γ_in_cm⁻¹": 125, "highest_vibration_at_Γ_without_the_longitudinal_shift_in_cm⁻¹": 125}, "structure": {"cell": {"a": 6.184}, "sites": [["Yb", "4a", 0, 0, 0], ["Te", "4b", 0.5, 0.5, 0.5]], "relaxed_in": "vdW-DF-cx", "starting_structure": "a measured one from the Crystallography Open Database"}, "notes_on_the_results": {"notes": ["Optical vibrations at Γ in cm⁻¹: 125 (×3). Its kinetic energy is 58% Te and 42% Yb.", "Each element's frequency in cm⁻¹, if one of its atoms moved in every primitive cell, all in step, with the other atoms held, as a root mean square over sites and directions: Yb 81 and Te 95. The root mean square of all the frequencies at Γ, with the three acoustic ones as zero, is 88 cm⁻¹."]}, "run_times": {"this_calculation": ["VASP, vdW-DF-cx forces in one displaced cell for Γ phonons, 2 runs (2 atoms, 15×15×15 k-mesh): 94 s to 1.7 min each on 16 vCPUs (Intel Xeon)."]}}